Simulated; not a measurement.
{"formula": "Y2GaAlGe", "space_group": "Pmmn", "property": "plasma frequency and Fermi velocity", "method": {"name": "r²SCAN", "program": "The DFT code and BoltzTraP2 26.3.1", "known_error": "In our tests on 28 metals, its plasma frequencies missed the measured ones by 13% in the median and were mostly too high, most of all in the magnets Fe and FeSn, at 1.7 and 2.6 times the measured."}, "notes": ["BoltzTraP2 interpolated the bands from 1040 irreducible k-points. The sums over the Fermi surface are at 300 K, without spin–orbit coupling. The plasma frequency is Drude's, unscreened. All electrons are taken to have one mean free path λ, which isn't calculated. Correlations that make electrons heavier are left out."], "values": {"plasma_frequency_eV": 2.68, "rms_fermi_velocity_1e5_m_per_s": 4.27, "resistivity_times_mean_free_path_1e-16_ohm_m2": 31.9, "lowest_plasma_frequency_eV": 2.49, "highest_plasma_frequency_eV": 2.78, "resistivity_times_mean_free_path_along_best_axis_1e-16_ohm_m2": 30.1, "resistivity_times_mean_free_path_along_worst_axis_1e-16_ohm_m2": 34.5}, "structure": {"origin_choice": 2, "cell": {"a": 4.274, "b": 7.231, "c": 7.514}, "sites": [["Y", "4e", 0.25, 0.5027, 0.2251], ["Ga", "2a", 0.25, 0.25, 0.5938], ["Al", "2b", 0.25, 0.75, 0.5834], ["Ge", "2b", 0.25, 0.75, 0.9128]], "relaxed_in": "r²SCAN", "starting_structure": "a calculated one from the Alexandria database"}, "ground_state": {"method": "r²SCAN", "program": "dft", "energy_above_hull_meV_per_atom": 95, "magnetic_order": "none"}, "notes_on_the_results": {"notes": ["The plasma frequency is 2.78 eV along a, 2.76 along c and 2.49 along b, with a root mean square of 2.68. On their own k-mesh, these sums have 0.35 states per eV and atom at the Fermi level.", "The resistivity times λ is 30.1 × 10⁻¹⁶ Ω m² along a, 31.4 along c and 34.5 along b, with a harmonic mean of 31.9."]}, "run_times": {"this_property": ["r²SCAN single point with band energies, 7 runs (10 atoms, 192 k-points): from 5 s (bands at 69 k-points) to 21 s (bands at 320 k-points) on 16 vCPUs, summing to 89 s.", "BoltzTraP2, band interpolation and Boltzmann transport, 4 runs (10 atoms, 5 bands): from 4 s (69 irreducible k-points) to 10 s (1,040 irreducible k-points) on 4 vCPUs (AMD EPYC), summing to 23 s.", "Together these used 25 vCPU-minutes."]}}